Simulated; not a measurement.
{"reaction": "V(NHtBu)4 → V(NH2)(NHtBu)3 + Me2C=CH2", "what": "Loss of an alkene from NHtBu in tetrakis(tert-butylamido)vanadium, in the gas", "ligands": {"NHtBu": "tert-butylamido", "NH2": "amido"}, "about": "Each species is calculated as one uncharged molecule in vacuum, in its lowest form found, whatever its form in a real solid, liquid or vapour. Molecules are chosen to fill series, and some have never been made.", "series": ["Loss of an alkene from NHtBu in M(NHtBu)4, in the gas", "Loss of an alkene from X in VX4, in the gas"], "method": {"program": "The DFT code, in Gaussian basis sets, with all electrons and scalar relativity (X2C).", "structures": "Shapes, conformers and spins were searched with the learned potential OrbMol-v2. The lowest few of each spin were then relaxed in PBE0-D3(BJ), which also gave the harmonic vibrations. That used x2c-TZVPPall on C and H, and the energies' basis on other atoms.", "energies": "Single points on those structures, each with a search for lower electronic states, in x2c-TZVPPall (quadruple zeta from K on) with added diffuse functions, and with no counterpoise correction. Open shells are unrestricted, and so is a singlet where that lowers it. Each species has the spin that is lowest in ωB97M-V, which is the main method. ωB97M(2) is a double hybrid. Its second-order term can fail badly for a partly filled d shell, above all in the first row.", "thermal_terms": "An ideal gas at 1 bar, of rigid rotors with PBE0-D3(BJ)'s unscaled harmonic vibrations. The entropy of modes under about 100 cm⁻¹ is damped by Grimme's formula. Only one conformer counts, so entropies and free energies of floppy molecules are rough. All the methods share these terms, and the spin–orbit shift.", "charges_and_bond_orders": "Intrinsic charges and spin populations come from the DFT code's own form of intrinsic atomic orbitals, and bond orders are Wiberg–Mayer indices in similar orbitals.", "spin_orbit_coupling": "Only degenerate radicals' first-order lowering is counted, from their PBE0 orbitals, or for a free atom from the DFT code's built-in PBE atom."}, "check_against_measurements": "This kind of step is unchecked, as the check had no such case. On 16 measured enthalpies of reductive elimination (of H2, CH4, SiH4 or a halogen, mostly from groups 13 and 14), ωB97M-V is off by a mean of 11 kJ/mol (3.7%), and passes the marks that were set beforehand.", "check_of_the_search": "Of 139 random reactions that were searched again, with 2.5 times the effort and other random starts, 0 of 263 species and 2 of 32 saddles came out over 4 kJ/mol lower. The largest fall in a barrier was 41 kJ/mol (13%). The reaction enthalpies moved by a mean of 0.1 kJ/mol (0.04%). That leaves out 1 whose repeat hadn't ended.", "products_less_reactants": {"enthalpy_at_298_K_kJ_per_mol": {"ωB97M-V": 75.1, "PBE0-D3(BJ)": 81.3, "r²SCAN-D4": 74.4, "ωB97M(2)": 82.1}, "agreement": "The 4 values agree on its sign. They span 8 kJ/mol, or 10% of ωB97M-V's.", "its_parts_kJ_per_mol": {"ωB97M-V electronic energy": 85.8, "spin–orbit shift": 0.0, "PBE0-D3(BJ) zero-point energy": -13.2, "heating to 298 K": 2.6}, "PBE0-D3(BJ)_entropy_at_298_K_J_per_mol_K": 196, "ωB97M-V_Gibbs_energy_at_1_bar_kJ_per_mol": {"298 K": 17, "500 K": -25, "700 K": -68}, "D3(BJ)_dispersion's_part_of_PBE0's_value_kJ_per_mol": 25.9}, "barrier": {"path": "One step, in the reactant's spin, in which a hydrogen moves from the alkyl group's second carbon to the ligand's donor atom, whose bond to that group breaks. No other mechanism was searched, and one may be faster.", "search": "It's the lowest found in 48 tries with the learned potential OrbMol-v2, refined in PBE0-D3(BJ). Only the potential's own saddle, which lies close by, was followed downhill to both sides.", "check_against_measurements": "This kind of step is unchecked, as the check had no such case. A check on 9 measured activation energies (of β-hydride elimination from alkyls of B, Al and Ga, and of the decay of SiH4, Si2H6 and GeH4) missed its marks, as only 5 gave a saddle in PBE0. With ωB97M-V added for such saddles, 9 of the same cases give one, and ωB97M-V is off by a mean of 10 kJ/mol (6.3%), and most on Si2H6, whose saddle lies under its products. Its changes between like molecules are 83% off, and too few are clear for a verdict.", "from_the_separate_reactants_to_the_saddle_without_tunnelling": {"enthalpy_at_298_K_kJ_per_mol": {"ωB97M-V": 290.0, "PBE0-D3(BJ)": 274.4, "r²SCAN-D4": 265.8, "ωB97M(2)": 289.2}, "agreement": "The 4 values agree on its sign. They span 24 kJ/mol, or 8% of ωB97M-V's.", "its_parts_kJ_per_mol": {"ωB97M-V electronic energy": 306.2, "spin–orbit shift": 0.0, "PBE0-D3(BJ) zero-point energy": -16.3, "heating to 298 K": 0.1}, "PBE0-D3(BJ)_entropy_at_298_K_J_per_mol_K": -1, "ωB97M-V_Gibbs_energy_at_1_bar_kJ_per_mol": {"298 K": 290, "500 K": 291, "700 K": 291}, "D3(BJ)_dispersion's_part_of_PBE0's_value_kJ_per_mol": -2.4}, "saddle_in_PBE0-D3(BJ)": {"imaginary_wavenumber_cm⁻¹": 912, "breaking": [{"bond": "C–H", "length_Å": 1.724, "order": 0.27}, {"bond": "N–C", "length_Å": 1.562, "order": 0.85}], "forming": [{"bond": "N–H", "length_Å": 1.13, "order": 0.6}], "moving_hydrogen's_intrinsic_charge_e": 0.28, "centre's_intrinsic_charge_e": 1.29, "atoms_Å": "V 0.000 0.000 0.000; C -0.499 3.914 -0.993; C -1.161 2.557 -1.222; C -0.692 1.975 -2.549; C -2.680 2.724 -1.242; N -0.799 1.649 -0.141; H -0.814 4.341 -0.037; H -0.769 4.621 -1.781; H 0.587 3.812 -0.978; H -1.153 1.003 -2.734; H -0.955 2.644 -3.369; H 0.391 1.837 -2.548; H -2.991 3.408 -2.035; H -3.037 3.125 -0.290; H -3.166 1.761 -1.406; H -0.993 2.074 0.762; C 0.553 -3.022 -1.186; C -0.896 -2.583 -1.339; C -1.322 -2.727 -2.799; C -1.787 -3.450 -0.448; N -1.032 -1.185 -0.945; H 1.204 -2.468 -1.866; H 0.650 -4.082 -1.425; H 0.906 -2.880 -0.162; H -2.361 -2.417 -2.929; H -1.238 -3.765 -3.128; H -0.697 -2.106 -3.443; H -2.829 -3.130 -0.523; H -1.736 -4.497 -0.756; H -1.482 -3.373 0.598; H -1.992 -0.877 -1.061; C 2.599 1.734 1.094; C 2.935 0.874 -0.116; C 3.310 1.775 -1.293; C 4.106 -0.047 0.219; N 1.780 0.058 -0.469; H 1.731 2.365 0.891; H 3.440 2.381 1.348; H 2.383 1.114 1.967; H 2.487 2.451 -1.531; H 3.527 1.177 -2.181; H 4.194 2.374 -1.064; H 4.364 -0.672 -0.641; H 3.847 -0.705 1.050; H 4.993 0.529 0.493; H 2.011 -0.563 -1.238; C -2.631 -0.452 2.091; C -1.340 -0.643 2.864; C -1.206 -2.042 3.392; C -1.122 0.499 3.844; N -0.140 -0.651 1.865; H -2.782 -1.281 1.399; H -2.649 0.483 1.525; H -3.464 -0.446 2.795; H -0.163 -1.765 2.048; H -0.646 -2.109 4.327; H -2.138 -2.605 3.446; H -0.196 0.353 4.407; H -1.941 0.522 4.564; H -1.077 1.478 3.353; H 0.680 -0.375 2.402"}}, "rates": {"method": "Transition-state theory for this one path, with no tunnelling or recrossing. It's capped where the step or its reverse would outrun the collisions of hard spheres 5 Å across. It's the forward rate alone, in the high-pressure limit, so a small molecule at a reactor's pressure can be far slower, and a surface far faster. The rates aren't checked against measurements, and an error of 10 kJ/mol changes one 8-fold at 300 °C. The methods share their entropies, whose error can be tenfold too, and isn't in the spread.", "200 °C": {"log10_of_the_rate_per_s": {"ωB97M-V": -19.1, "PBE0-D3(BJ)": -17.4, "r²SCAN-D4": -16.4, "ωB97M(2)": -19.0}, "spread_across_methods_in_powers_of_ten": 2.7, "in_ωB97M-V": {"set_by": "the saddle", "ΔH_kJ_per_mol": 290, "log10_of_the_prefactor_of_exp(−ΔH/RT)_per_s": 12.9}}, "300 °C": {"log10_of_the_rate_per_s": {"ωB97M-V": -13.4, "PBE0-D3(BJ)": -12.0, "r²SCAN-D4": -11.2, "ωB97M(2)": -13.4}, "spread_across_methods_in_powers_of_ten": 2.2, "in_ωB97M-V": {"set_by": "the saddle", "ΔH_kJ_per_mol": 290, "log10_of_the_prefactor_of_exp(−ΔH/RT)_per_s": 13.0}}, "400 °C": {"log10_of_the_rate_per_s": {"ωB97M-V": -9.4, "PBE0-D3(BJ)": -8.2, "r²SCAN-D4": -7.6, "ωB97M(2)": -9.4}, "spread_across_methods_in_powers_of_ten": 1.9, "in_ωB97M-V": {"set_by": "the saddle", "ΔH_kJ_per_mol": 290, "log10_of_the_prefactor_of_exp(−ΔH/RT)_per_s": 13.0}}}, "species": [{"species": "V(NHtBu)4", "name": "tetrakis(tert-butylamido)vanadium", "formula": "C16H40N4V", "spin": "doublet", "⟨S²⟩_in_ωB97M-V": 0.763, "starts_relaxed": {"by the learned potential": 48, "by DFT, until clearly higher": 2}, "in_PBE0-D3(BJ)": {"bonds_to_the_centre": [{"ligand": "NHtBu", "count": 4, "distances_Å": {"V–N": 1.852}, "bond_order": 0.98, "relaxed_force_constant_N_per_m": 324, "ligand's_intrinsic_charge_e": -0.33}], "angles_degrees": {"N–V–N": [107, 109, 113]}, "centre's_charge_e": {"intrinsic": 1.3, "Bader": 1.98}, "centre's_intrinsic_spin_population": 1.14, "dipole_moment_D": 0.25, "highest_filled_level_eV": -5.83, "orbital_gap_eV": 5.05, "zero_point_energy_kJ_per_mol": 1448.8, "entropy_at_298_K_J_per_mol_K": 773, "strongest_harmonic_infrared_bands_[cm⁻¹,km/mol]": [[1244, 266], [1254, 348], [3037, 225], [3113, 190], [3129, 274]], "atoms_Å": "V 0.000 0.000 0.000; C -0.806 3.952 -1.048; C -1.177 2.498 -1.330; C -0.463 2.028 -2.592; C -2.690 2.389 -1.529; N -0.777 1.669 -0.199; H -1.309 4.310 -0.146; H -1.101 4.601 -1.875; H 0.271 4.050 -0.901; H -0.684 0.979 -2.795; H -0.780 2.621 -3.452; H 0.618 2.130 -2.479; H -3.029 3.013 -2.360; H -3.219 2.703 -0.626; H -2.970 1.355 -1.741; H -0.905 2.167 0.674; C 0.626 -3.023 -1.440; C -0.833 -2.588 -1.424; C -1.450 -2.833 -2.800; C -1.592 -3.397 -0.372; N -0.914 -1.164 -1.123; H 1.178 -2.486 -2.214; H 0.702 -4.092 -1.646; H 1.106 -2.822 -0.480; H -2.499 -2.527 -2.811; H -1.407 -3.891 -3.067; H -0.920 -2.259 -3.562; H -2.644 -3.101 -0.346; H -1.546 -4.468 -0.585; H -1.164 -3.218 0.615; H -1.855 -0.828 -1.308; C 2.882 0.999 1.475; C 2.983 0.713 -0.017; C 3.111 2.035 -0.775; C 4.211 -0.153 -0.286; N 1.796 -0.008 -0.459; H 1.988 1.582 1.704; H 3.755 1.561 1.813; H 2.837 0.068 2.044; H 2.237 2.659 -0.586; H 3.175 1.855 -1.851; H 4.006 2.583 -0.469; H 4.304 -0.368 -1.354; H 4.130 -1.103 0.245; H 5.126 0.349 0.035; H 1.935 -0.349 -1.405; C -2.580 -0.389 2.067; C -1.229 -0.446 2.770; C -1.156 -1.710 3.622; C -1.067 0.783 3.668; N -0.157 -0.465 1.783; H -2.723 -1.274 1.446; H -2.649 0.490 1.423; H -3.389 -0.343 2.799; H -1.267 -2.598 2.998; H -0.194 -1.772 4.139; H -1.943 -1.720 4.380; H -0.095 0.769 4.166; H -1.845 0.821 4.435; H -1.128 1.698 3.075; H 0.685 -0.872 2.174"}}, {"species": "V(NH2)(NHtBu)3", "name": "amidotris(tert-butylamido)vanadium", "formula": "C12H32N4V", "spin": "doublet", "⟨S²⟩_in_ωB97M-V": 0.763, "starts_relaxed": {"by the learned potential": 48, "by DFT, until clearly higher": 2}, "in_PBE0-D3(BJ)": {"bonds_to_the_centre": [{"ligand": "NH2", "count": 1, "distances_Å": {"V–N": 1.861}, "bond_order": 0.98, "relaxed_force_constant_N_per_m": 310, "ligand's_intrinsic_charge_e": -0.36}, {"ligand": "NHtBu", "count": 3, "distances_Å": {"V–N": 1.852}, "bond_order": 0.98, "relaxed_force_constant_N_per_m": 322, "ligand's_intrinsic_charge_e": -0.33}], "angles_degrees": {"N–V–N": [103, 106, 109, 113]}, "centre's_charge_e": {"intrinsic": 1.32, "Bader": 1.99}, "centre's_intrinsic_spin_population": 1.14, "dipole_moment_D": 0.33, "highest_filled_level_eV": -5.8, "orbital_gap_eV": 4.96, "zero_point_energy_kJ_per_mol": 1152.3, "entropy_at_298_K_J_per_mol_K": 680, "strongest_harmonic_infrared_bands_[cm⁻¹,km/mol]": [[691, 127], [1249, 451], [3038, 181], [3113, 137], [3126, 174]], "atoms_Å": "V 0.000 0.000 0.000; N -1.595 0.918 -0.274; H -1.935 1.656 0.326; H -2.011 1.014 -1.191; C 0.735 -2.972 -2.832; C 0.737 -2.668 -1.334; C 0.187 -3.874 -0.572; C 2.158 -2.386 -0.869; N -0.099 -1.503 -1.078; H 1.127 -2.124 -3.396; H -0.282 -3.167 -3.182; H 1.344 -3.851 -3.056; H 0.785 -4.768 -0.763; H 0.193 -3.676 0.501; H -0.842 -4.085 -0.874; H 2.176 -2.173 0.202; H 2.797 -3.250 -1.058; H 2.575 -1.523 -1.387; H -1.063 -1.707 -1.326; C 1.455 1.131 -2.759; C 2.048 1.720 -1.487; C 3.567 1.549 -1.503; C 1.702 3.208 -1.412; N 1.499 1.036 -0.324; H 1.868 1.631 -3.636; H 1.668 0.065 -2.832; H 0.370 1.256 -2.774; H 4.008 1.958 -0.591; H 3.831 0.492 -1.561; H 4.013 2.067 -2.355; H 2.123 3.655 -0.508; H 0.619 3.339 -1.384; H 2.099 3.751 -2.273; H 1.835 1.489 0.522; C -1.954 -1.566 2.165; C -0.698 -1.000 2.814; C -1.089 0.062 3.843; C 0.068 -2.124 3.508; N 0.151 -0.392 1.797; H -2.501 -0.786 1.634; H -2.609 -2.000 2.922; H -1.694 -2.345 1.446; H -1.715 -0.362 4.632; H -1.643 0.869 3.358; H -0.200 0.494 4.308; H -0.541 -2.597 4.282; H 0.974 -1.738 3.985; H 0.362 -2.887 2.786; H 1.095 -0.274 2.153"}}, {"species": "Me2C=CH2", "name": "isobutene", "formula": "C4H8", "smiles": "C=C(C)C", "spin": "singlet"}], "run_times": ["search over shapes, conformers and spins, with the learned potential OrbMol-v2, 3 runs (12 to 61 atoms): 18 to 826 s each on 4 vCPUs (Intel Xeon).", "PBE0-D3(BJ) relaxations and vibrations, in the DFT code, 2 runs (49 to 61 atoms): 1,444 to 2,083 s each on 32 vCPUs (AMD EPYC, Intel Xeon).", "single points in four functionals, with PBE0's charges and bond orders, in the DFT code, 3 runs (49 to 61 atoms): 690 to 1,249 s each on 32 vCPUs (AMD EPYC, Intel Xeon).", "PBE0-D3(BJ) relaxations and vibrations, in the DFT code (12 atoms): 16 s on 4 vCPUs (AMD EPYC).", "single points in four functionals, with PBE0's charges and bond orders, in the DFT code (12 atoms): 53 s on 4 vCPUs (AMD EPYC).", "search for the saddle point, with the learned potential OrbMol-v2 (61 atoms): 2,115 s on 4 vCPUs (Intel Xeon).", "PBE0-D3(BJ) saddle search and vibrations, in the DFT code (61 atoms): 1,570 s on 32 vCPUs (Intel Xeon)."]}